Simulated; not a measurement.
{"title": "Dissociative adsorption, on bare Al(111): MoCl₅ dissociates at its bond to Cl", "sort": "dissociative adsorption", "process": "Steps of this sort occur in chemical vapour and atomic layer deposition. These molecules and this surface are one of many combinations that were calculated for comparison, and need not be a working process.", "equation": "MoCl₅ → MoCl₄* + Cl*", "notation": "A star marks what is bound to the surface.", "surface": "bare Al(111)", "molecules": ["MoCl₅, molybdenum pentachloride"], "series": [{"series": "on several surfaces: MoCl₅ dissociates at its bond to Cl", "what_changes": "the surface", "here": "bare Al(111)"}, {"series": "on bare Al(111): MCl₅ dissociates at its bond to Cl", "what_changes": "the central atom M", "here": "Mo"}, {"series": "on bare Al(111): a precursor of Mo dissociates at its bond to Cl", "what_changes": "the rest of the precursor", "here": "MoCl₅"}, {"series": "on bare Al(111): MoCl₅ loses one Cl after another, the first as it arrives from the gas", "what_changes": "the number of ligands already lost", "here": 0}], "method": {"slab": "The slab was cut from the bulk crystal, with 4 atomic layers. The lowest 2 are held at the bulk's places. The cell has r²SCAN+rVV10's own lattice constants. For this record DFT relaxed all but the 32 held atoms of the slab's 64 (Al₆₄), in a periodic cell of 11.28 by 11.28 Å at 120° (1.10 nm²) that is 25 Å high.", "dft": "Plane-wave PAW DFT in our DFT code, with a cutoff of 510 eV (around which the plane waves fade out), a 3×3 mesh of k-points centred on Γ, Gaussian smearing of 0.2 eV and a dipole correction. Each gas is one molecule in a box, at the same cutoff. Structures were converged on r²SCAN+rVV10's own forces, to 0.03 eV/Å unless a doubt says otherwise, by our optimiser, in which a learned potential only chooses the next point. Each energy is then a single point with a search for lower electronic states, magnetic ones included. The values in rev-vdW-DF2 and RPBE are such single points on r²SCAN+rVV10's structures, and not those methods' own minima or saddles. RPBE has no dispersion term, so can put a state that dispersion binds, as it does a large adsorbed molecule, far too high.", "search": "Paths were searched with the potential PET-MAD (PET-MAD-S 1.6, learned from r²SCAN without spin), with D3(BJ) added. From 6 choices of reacting atoms it relaxed 224 poses with the bonds half made, tried to climb from 32 of them to saddles, and drove the bonds from 20 other starts, and found 18 paths, repeats included. The choices were of these sorts: over one Al atom; with the molecule's Mo brought to an Al atom bonded to nine Al, and its Cl to an Al atom bonded to nine Al; with only the ligand brought to an Al atom bonded to nine Al. A second learned potential made 187 further searches for saddles and relaxed 200 poses of the adsorbed gas. The path that is given began as the second potential's proposal. 10 of the lowest paths were then tried in DFT. The record gives one that runs downhill from the gas if there is one, and otherwise the lowest, preferring those without side reactions. Each saddle has a negative curvature in DFT, and was followed down on both sides. A lower path, or another reaction altogether, may exist. Any barrier between the gas and the path's start wasn't searched for in DFT.", "zero_point_terms": "They are harmonic, from the vibrations of 7 atoms at and around the reacting bonds, with all the others held. Each is for r²SCAN+rVV10's own states, and needn't suit a method whose value is between others."}, "known_errors": ["This sort of step missed our check against measurements. Against 10 barriers from the gas to the dissociation of H₂, CH₄ and NH₃ on elemental metals, derived from experiments, r²SCAN+rVV10 was off by 0.34 eV on average (55% of their mean size), and too low in 9. Of 24 differences over 0.3 eV between those cases, r²SCAN+rVV10 had the right sign in 24, and was off by 0.26 eV (35%) on average. Most of the references are for a rigid face, where ours relaxes. That of H₂ on Ru is on the way in from the gas, where ours is a later saddle. No precursor was checked.", "In 97 random steps of this kind, searched with one potential, a second search with twice the tries found a path more than 0.1 eV lower, or one with no barrier, in 16, where barriers averaged 0.9 eV. Three slower ones hadn't ended, and neither search can find a mechanism that wasn't among its routes.", "On our structures, mostly of non-metals, VASP's single points repeated 133 of r²SCAN+rVV10's barriers to 0.008 eV on average (1% of their mean size), and 159 reaction energies to 0.012 eV (1%). A finer k-mesh moved such values by under 0.01 eV on average (under 1%), and by 0.17 eV at most.", "Energies are electronic ones, extrapolated to no smearing, with no zero-point, thermal or entropy terms and no spin–orbit coupling. They hold for this slab and coverage, and the slab's size wasn't varied for this case."], "reacting_bonds": {"site_and_mechanism": "with only the ligand brought to an Al atom bonded to nine Al (as the search began, since a pair that it drew together doesn't meet on the path)", "bonds_to_break": ["Mo65–Cl66"], "pairs_that_the_search_drew_together": ["Cl66–Al51"]}, "outcome": "One saddle was found on the path.", "values": [{"quantity": "barrier", "definition": "The energy of the saddle less that of the path's start.", "eV": {"r²SCAN+rVV10": 0.18, "rev-vdW-DF2": 0.06, "RPBE": 0.03}, "agreement": "The slab's 2 methods with dispersion span 0.12 eV, or 67% of r²SCAN+rVV10's value.", "zero_point_term_to_add_eV": {"r²SCAN+rVV10": -0.01}}, {"quantity": "saddle's energy from the gas", "definition": "The energy of the saddle less that of the reactants apart. It's negative where the saddle lies below the gas's level.", "eV": {"r²SCAN+rVV10": -3.64, "rev-vdW-DF2": -3.39, "RPBE": -2.05}, "agreement": "The slab's 2 methods with dispersion agree on the sign, and span 0.25 eV, or 7% of r²SCAN+rVV10's value. RPBE, without dispersion, has the same sign as r²SCAN+rVV10.", "zero_point_term_to_add_eV": {"r²SCAN+rVV10": 0.0}}, {"quantity": "reverse barrier", "definition": "The energy of the saddle less that of the path's end.", "eV": {"r²SCAN+rVV10": 0.46, "rev-vdW-DF2": 0.6, "RPBE": 0.35}, "agreement": "The slab's 2 methods with dispersion span 0.14 eV, or 30% of r²SCAN+rVV10's value.", "zero_point_term_to_add_eV": {"r²SCAN+rVV10": 0.0}}, {"quantity": "adsorption energy", "definition": "The energy of the path's start less that of the reactants apart. It's negative where the gas binds, before it reacts. Only places near the reacting sites were searched.", "eV": {"r²SCAN+rVV10": -3.82, "rev-vdW-DF2": -3.45, "RPBE": -2.08}, "agreement": "The slab's 2 methods with dispersion agree on the sign, and span 0.37 eV, or 10% of r²SCAN+rVV10's value. RPBE, without dispersion, has the same sign as r²SCAN+rVV10.", "zero_point_term_to_add_eV": {"r²SCAN+rVV10": 0.01}}, {"quantity": "reaction energy", "definition": "The energy of the path's end less that of the reactants apart. It's negative where the step releases energy. The product is the minimum in which this path ends, and may not be the lowest.", "eV": {"r²SCAN+rVV10": -4.1, "rev-vdW-DF2": -3.99, "RPBE": -2.41}, "agreement": "The slab's 2 methods with dispersion agree on the sign, and span 0.11 eV, or 3% of r²SCAN+rVV10's value. RPBE, without dispersion, has the same sign as r²SCAN+rVV10.", "zero_point_term_to_add_eV": {"r²SCAN+rVV10": 0.0}}, {"quantity": "reaction energy to the lowest product found", "definition": "The same equation's energy, to the lowest product of a separate search over sites and conformers, which a learned potential proposed and DFT relaxed. No path to that product was calculated. This case's series take this value. Its route or site, before it relaxed: with only the ligand brought to an Al atom bonded to nine Al. In it Mo65 is bonded to Cl69, Cl70, Cl68, Cl67, Al52, Al53, Al49 and Al56; Cl66 is bonded to Al62.", "eV": {"r²SCAN+rVV10": -4.26, "rev-vdW-DF2": -4.17, "RPBE": -2.68}, "agreement": "The slab's 2 methods with dispersion agree on the sign, and span 0.09 eV, or 2% of r²SCAN+rVV10's value. RPBE, without dispersion, has the same sign as r²SCAN+rVV10."}], "rate_constants": {"about": "log₁₀ of rates in s⁻¹ over one saddle at one site, by harmonic transition-state theory. Each takes its method's energies, and r²SCAN+rVV10's quantum vibrations of the atoms that the zero-point terms cover, with those under 50 cm⁻¹ raised to that. The spread is that of the methods with dispersion. It isn't the whole error, since tunnelling, other paths, anharmonic motion and the other atoms' entropy are left out. None is given where a barrier is too low for the theory, or from a molecule that the method binds by under 3kT. They haven't been checked against measurements, and aren't rates of growth or etching.", "tables": [{"of": "From the path's start over the saddle. The molecule can desorb instead, so this doesn't rank gases by how readily they react.", "rates": [{"celsius": 100, "log10_per_second": {"r²SCAN+rVV10": 10.3, "rev-vdW-DF2": null, "RPBE": null}}, {"celsius": 200, "log10_per_second": {"r²SCAN+rVV10": 10.9, "rev-vdW-DF2": null, "RPBE": null}}, {"celsius": 300, "log10_per_second": {"r²SCAN+rVV10": 11.2, "rev-vdW-DF2": null, "RPBE": null}}, {"celsius": 400, "log10_per_second": {"r²SCAN+rVV10": 11.4, "rev-vdW-DF2": null, "RPBE": null}}]}, {"of": "Backwards from the path's end over the saddle.", "rates": [{"celsius": 100, "log10_per_second": {"r²SCAN+rVV10": 6.4, "rev-vdW-DF2": 4.4, "RPBE": 7.8}, "spread_in_decades": 2.0}, {"celsius": 200, "log10_per_second": {"r²SCAN+rVV10": 7.7, "rev-vdW-DF2": 6.1, "RPBE": 8.8}, "spread_in_decades": 1.6}, {"celsius": 300, "log10_per_second": {"r²SCAN+rVV10": 8.5, "rev-vdW-DF2": 7.3, "RPBE": 9.4}, "spread_in_decades": 1.2}, {"celsius": 400, "log10_per_second": {"r²SCAN+rVV10": 9.1, "rev-vdW-DF2": 8.0, "RPBE": 9.9}, "spread_in_decades": 1.1}]}]}, "states": {"about": "All of these are r²SCAN+rVV10's, unless a key names another method. An atom's number is its place in the cell, and a bonded neighbour is any atom within about 1.3 times the sum of the covalent radii, which at a saddle can be a mere contact. Energies count from the surface before the step, with any arriving gas far away. An imaginary wavenumber is from DFT's curvature along a direction that the optimiser's model gave, so its size is a lower limit. Bader's charges are left out where their basins were doubtful, and on a slab with covalent bonds between like atoms, where their signs can mislead. Löwdin's are on another scale, and are too positive by the electrons that their orbitals miss, as their mean shows. Atoms' moments are Hirshfeld's. Where a molecule has no bound empty level, its LUMO is a state of its box. The dipole is the whole cell's, and is positive where its positive end is on top.", "in_order": [{"state": "the surface before the step", "is": "a minimum", "bonded_neighbours_Å": {"Al51": "9 Al at 2.82 to 2.83"}, "loewdin_charges_e": {"Al51": 0.05, "mean of all atoms": 0.05}, "work_function_eV": 4.14, "dipole_e_Å": 0.0}, {"state": "the arriving gas", "is": "a molecule of MoCl₅", "lengths_Å": {"Mo65–Cl66": 2.24}, "bonded_neighbours_Å": {"Mo65": "Cl70 2.22, Cl69 2.23, Cl66 2.24, Cl68 2.31, Cl67 2.31", "Cl66": "Mo65 2.24"}, "bader_charges_e": {"Mo65": 2.08, "Cl66": -0.39}, "loewdin_charges_e": {"Mo65": 1.19, "Cl66": -0.16, "mean of all atoms": 0.04}, "moments_muB": {"molecule": 1.0, "Mo65": 0.79}, "homo_lumo_gap_eV": {"r²SCAN+rVV10": 0.49}}, {"state": "the path's start", "is": "a minimum", "energy_eV": -3.82, "lengths_Å": {"Mo65–Cl66": 2.59, "Cl66–Al51": 3.6}, "bonded_neighbours_Å": {"Al51": "9 Al at 2.74 to 2.89", "Mo65": "Cl70 2.33, Cl69 2.45, Cl67 2.48, Cl68 2.49, Cl66 2.59, Al52 2.71, Al64 3.08, Al63 3.32", "Cl66": "Al56 2.37, Mo65 2.59"}, "bader_charges_e": {"Al51": -0.09, "Mo65": 1.25, "Cl66": -0.76, "sum over the atoms from the gas": -2.28}, "loewdin_charges_e": {"Al51": 0.06, "Mo65": 0.91, "Cl66": -0.23, "mean of all atoms": 0.05}, "moments_muB": {"cell": 2.64, "Al51": 0.0, "Mo65": 2.16, "Cl66": 0.03}, "work_function_eV": 5.43, "dipole_e_Å": -0.84, "other_bonds_since_the_reactants": "Al49–Cl68, Al52–Mo65, Al56–Cl66, Al63–Mo65, Al63–Cl67, Al64–Mo65 and Al64–Cl69 formed"}, {"state": "the saddle", "is": "a saddle", "energy_eV": -3.64, "lengths_Å": {"Mo65–Cl66": 3.56, "Cl66–Al51": 3.66}, "imaginary_wavenumber_per_cm": 56, "bonded_neighbours_Å": {"Al51": "9 Al at 2.75 to 2.87", "Mo65": "Cl70 2.31, Cl69 2.38, Cl67 2.48, Cl68 2.50, Al52 2.64, Al64 2.81, Al63 3.10, Al49 3.24", "Cl66": "Al56 2.20"}, "loewdin_charges_e": {"Al51": 0.06, "Mo65": 0.85, "Cl66": -0.29, "mean of all atoms": 0.05}, "moments_muB": {"cell": 1.94, "Al51": 0.0, "Mo65": 1.64, "Cl66": -0.01}, "work_function_eV": 5.4, "dipole_e_Å": -0.83, "other_bonds_since_the_reactants": "Al49–Mo65, Al49–Cl68, Al52–Mo65, Al56–Cl66, Al63–Mo65, Al63–Cl67, Al64–Mo65 and Al64–Cl69 formed"}, {"state": "the path's end", "is": "a minimum", "energy_eV": -4.1, "lengths_Å": {"Mo65–Cl66": 5.64, "Cl66–Al51": 4.22}, "bonded_neighbours_Å": {"Al51": "9 Al at 2.78 to 2.89", "Mo65": "Cl70 2.40, Cl69 2.40, Cl67 2.47, Cl68 2.48, Al52 2.59, Al64 2.60, Al63 2.97, Al49 2.99", "Cl66": "Al60 2.39, Al56 2.41"}, "loewdin_charges_e": {"Al51": 0.06, "Mo65": 0.67, "Cl66": -0.18, "mean of all atoms": 0.05}, "moments_muB": {"cell": 1.6, "Al51": 0.0, "Mo65": 1.37, "Cl66": 0.0}, "work_function_eV": 4.87, "dipole_e_Å": -0.5, "other_bonds_since_the_reactants": "Al49–Mo65, Al49–Cl68, Al52–Mo65, Al52–Cl70, Al56–Cl66, Al60–Cl66, Al63–Mo65, Al63–Cl67 and 2 more formed"}]}, "structures": {"about": "Positions in Å of the reacting groups and the atoms that hold them, with the vacuum along +z. The slab is periodic in its plane, so two bonded atoms may be printed a cell apart. The minima and saddles are r²SCAN+rVV10's.", "the path's start": "Al49 0.02 6.52 13.12; Al51 2.84 1.58 12.76; Al52 1.36 4.06 12.73; Al56 4.15 4.07 13.17; Al60 -4.31 4.06 12.86; Al63 0.05 1.60 13.16; Al64 -1.47 4.07 13.16; Mo65 0.69 4.01 15.35; Cl66 3.28 4.02 15.38; Cl67 0.52 1.53 15.44; Cl68 0.52 6.49 15.40; Cl69 -1.76 4.02 15.50; Cl70 0.92 4.04 17.67", "the saddle": "Al49 0.00 6.46 13.15; Al51 2.84 1.58 12.79; Al52 1.42 4.05 12.83; Al56 4.24 4.06 13.16; Al60 -4.28 4.05 12.81; Al63 0.01 1.65 13.19; Al64 -1.52 4.06 13.05; Mo65 0.27 3.98 15.21; Cl66 3.83 4.03 15.32; Cl67 0.25 1.51 15.47; Cl68 0.26 6.47 15.43; Cl69 -2.10 4.01 15.47; Cl70 0.93 4.01 17.43", "the path's end": "Al49 0.00 6.42 13.18; Al51 2.86 1.60 12.83; Al52 1.50 4.06 12.90; Al56 4.24 4.07 13.02; Al60 -4.25 4.07 13.02; Al63 0.00 1.70 13.23; Al64 -1.51 4.06 12.92; Mo65 0.02 4.07 15.02; Cl66 5.65 3.93 14.97; Cl67 0.02 1.65 15.54; Cl68 0.01 6.50 15.49; Cl69 -2.32 4.08 15.57; Cl70 2.35 4.09 15.58"}, "run_times": ["search for the step's paths with the learned potential PET-MAD and D3(BJ) (70 atoms): 3,894 s on 16 vCPUs (AMD EPYC).", "first guesses at the step's saddles with the learned potential PET-MAD and D3(BJ) (70 atoms): 445 s on 16 vCPUs (AMD EPYC).", "searches for saddles and their ends with a learned potential, and not DFT, 3 runs (70 atoms): 7 to 166 s each on one shared H100.", "turning groups about their bonds, with no energies: 1 s on 4 vCPUs (Intel Xeon).", "relaxations with a learned potential, and not DFT, 2 runs (70 atoms): 23 to 52 s each on one shared H100.", "checks of the proposed structures with the learned potential PET-MAD and D3(BJ), 2 runs (70 atoms): 20 to 101 s each on 8 vCPUs (AMD EPYC).", "r²SCAN+rVV10 relaxation in our DFT code, with the learned potential PET-MAD choosing the steps, 9 runs (64 to 70 atoms): 28 to 596 s each on 16 vCPUs (AMD EPYC, Intel Xeon).", "r²SCAN+rVV10 single point in our DFT code, with a search for lower electronic states, 12 runs (64 to 70 atoms): 92 to 382 s each on 16 vCPUs (AMD EPYC, Intel Xeon).", "r²SCAN+rVV10 relaxation of a molecule in our DFT code, with the learned potential PET-MAD choosing the steps (6 atoms): 71 s on 8 vCPUs (AMD EPYC).", "r²SCAN+rVV10 single point of a molecule in our DFT code, with a search for lower electronic states (6 atoms): 48 s on 8 vCPUs (AMD EPYC).", "r²SCAN+rVV10 search for saddles and their ends in our DFT code, with the learned potential PET-MAD choosing the steps (70 atoms): 4,119 s on 16 vCPUs (AMD EPYC).", "search for the lowest product with the learned potential PET-MAD and D3(BJ) (70 atoms): 367 s on 16 vCPUs (AMD EPYC).", "rev-vdW-DF2 single point in our DFT code, with a search for lower electronic states, 2 runs (64 to 70 atoms): 70 to 144 s each on 16 vCPUs (AMD EPYC, Intel Xeon).", "RPBE single point in our DFT code, with a search for lower electronic states, 2 runs (64 to 70 atoms): 62 to 71 s each on 16 vCPUs (AMD EPYC).", "rev-vdW-DF2 single point of a molecule in our DFT code, with a search for lower electronic states (6 atoms): 30 s on 8 vCPUs (AMD EPYC).", "RPBE single point of a molecule in our DFT code, with a search for lower electronic states (6 atoms): 20 s on 8 vCPUs (AMD EPYC).", "rev-vdW-DF2 single points on 3 structures in our DFT code, with a search for lower electronic states (70 atoms): 411 s on 16 vCPUs (AMD EPYC).", "RPBE single points on 3 structures in our DFT code, with a search for lower electronic states (70 atoms): 342 s on 16 vCPUs (Intel Xeon).", "r²SCAN+rVV10 force constants by finite differences in our DFT code, 4 runs (64 to 70 atoms): 44 to 1,410 s each on 16 vCPUs (AMD EPYC, Intel Xeon).", "r²SCAN+rVV10 force constants by finite differences in our DFT code (6 atoms): 450 s on 8 vCPUs (Intel Xeon)."]}